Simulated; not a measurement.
{"film": "amorphous In–Ga–Zn oxide (In:Ga:Zn = 2:3:1)", "defect": "one added H", "method": "Plane-wave PAW DFT in VASP 6.6.1, with the potentials In_d, Ga_d_GW, Zn, O and H, at 450 eV, in a periodic amorphous cell of about 72 metal atoms, made self-consistent at the one k-point (¼, ¼, ¼). Each run begins with a rough one in PBEsol, which in a charged cell gives a BRMIX warning, as it starts from neutral atoms. Every run is a single point at a structure that r²SCAN relaxed in our DFT code, in a cell that a learned potential had quenched. A defect's structure is a minimum from a search about one site. It needn't be the lowest there, nor its charge the stable one. The cell has one defect for about 100 O, and a uniform background cancels any charge. Its O are matched to the perfect film's by the least movement, which also names any vacant site, and a distance from the defect is from the nearest of that site and its H. r²SCAN and LAK are meta-GGAs, and HSE06 is a screened hybrid. A shift is a core electron's binding energy, as XPS sees it, less its element's mean in the perfect cell. An initial-state shift has no hole, and is that of the depth of r²SCAN's 1s level, for the metals too. A shift with the hole comes from the cost in total energy of taking an electron from one atom's O 1s, In 3d, Ga 2p or Zn 2p shell and out of the cell, while the valence electrons relax, without spin, and the atoms and the other core electrons are held. That cost less the 1s level's depth is set against its mean over eight O, or two atoms of that metal, drawn at random from the perfect cell, and the difference is added to the initial-state shift. A defect's cell is aligned with the perfect one on the levels of the half of the atoms that lie furthest from the defect. The atoms described are any hydroxyl's O, the nearest metal to any H on metal and, where electrons are trapped, the nearby metal or pair of metals whose spheres gain most s electrons in r²SCAN. Beside an H, those must also match the metals that hold the electrons in our DFT code. If that leaves no O or no metal, the most changed one is added, which is that within 4 Å whose 1s level the defect moves most, up or down. In, Ga and Zn count as bonded to O within 2.65, 2.35 and 2.5 Å, and to H within 2.45, 2.2 and 2.25, and H to O within 1.3.", "film's_making": "The film is modelled by 8 cubic, periodic and stoichiometric cells of 174 atoms, with no surface and no hydrogen of their own. A learned potential cooled each from a melt, at 10 K/ps from 1,900 to 700 K, at no pressure. r²SCAN relaxed the cells to zero pressure, though a cube keeps a shear stress of about 1 GPa, and aged them: it put a vacancy (neutral, and +2) or a proton at each O, or a hydride beside each metal atom, relaxed, undid that and relaxed again, and kept any form that was over 0.04 eV lower with no O–O or metal–metal bond. A wider search can still find lower ones. A sputtered or ALD film isn't made so, and its structure may differ.", "known_errors": "An initial-state shift can have the wrong sign beside a defect: in our first 450 or so defects, r²SCAN's hole added 0.4 to 1.0 eV at a hydroxyl, and took 0.3 to 1.0 eV from a metal with trapped electrons, 0.2 ± 0.1 from a hydride's metal and 0.1 ± 0.2 from an O beside a vacancy. Beside a charged defect that was alone, with no free carriers, the shifts would be roughly 0.2 eV higher for each positive charge and lower for each negative one, which can be 100% of them, and that isn't added. The few drawn atoms leave the zero of the shifts with a hole unsure by about 0.04 eV, or 8% of a shift of 0.5 eV. In five defects' cells, a cutoff of 600 eV or four k-points moved r²SCAN's shifts by at most 0.01 eV, or 2% of their mean size. Between gases, such shifts were within about 5% of those of PySCF with all electrons, though each metal had only two or three gases. No larger cell was tried, and no second code has repeated a film.", "lab_check": "Against hydroxyls' measured O 1s shifts in eight crystalline hydroxides and oxyhydroxides, r²SCAN's were 14% (0.16 eV) off on average, mostly too small, which passes our bar of 25%. LAK's and HSE06's were 12% off. In amorphous InGaZnO₄, ZnGa₂O₄ and ZnAl₂O₄, seven separations of O 1s from a metal's line, less the same in that metal's own oxide, were 92% (0.23 eV) off in r²SCAN, which misses that bar, though the sources themselves scatter by 0.1 to 0.3 eV. The shifts of metal–metal bonds in GaSe and InSe had the right sign and were 33% too small, but are too few for a test. No shift at a vacancy or a hydride was checked.", "series": "XPS shifts: added H atoms in amorphous In–Ga–Zn oxide (In:Ga:Zn = 2:3:1)", "cell": {"name": "cell 1, site 162", "atoms_with_no_defect": "In24 Ga36 Zn12 O102", "side_Å": 13.03, "film's_density_g/cm³": 5.81}, "charge": "−1", "hydrogen_is": "a hydroxyl", "atoms_within_4_Å_of_the_defect_or_described_below,_by_their_numbers_in_this_cell,_xyz_in_Å": "H 174: 0.00 0.00 0.00; O 110: 0.17 -0.79 0.60; O 166: -0.09 1.52 -0.61; Ga 45: -1.35 -1.84 1.02; In 15: 2.00 -0.27 1.55; Ga 43: -0.60 2.23 1.09; O 135: 2.51 0.60 -0.49; O 162: 0.98 1.56 1.97; O 125: -2.80 -0.84 0.50; Ga 27: 1.65 2.38 -0.64; O 88: 1.28 -1.90 -1.90; Ga 48: 2.19 -0.27 -2.08; Ga 24: 1.20 -2.96 -0.38; In 4: -0.86 1.62 -2.70; O 96: -0.59 -3.22 0.09; O 140: -1.42 -0.82 -2.87; O 154: 1.01 0.67 -3.12; O 128: -1.75 1.55 2.42; In 20: -3.16 -0.68 -1.74; O 105: 2.57 -2.51 0.78; O 163: -2.82 1.43 -2.01; Ga 28: -0.20 -2.18 -3.05; O 131: -1.42 -2.21 2.80; In 17: -1.05 4.72 0.50", "about_this_form": ["A wider search in r²SCAN has since found a lower form at this site and charge.", "In r²SCAN this form's highest filled level lies over the conduction edge or within 0.3 eV of it, so in a larger cell the band may take its electrons.", "Its H is bonded as at charge +1, and metals nearby trap the two further electrons. Except in Ga-rich films with no In, such forms nearly always lie over their site's form at +1 in HSE06, even with the Fermi level at the conduction edge."], "atoms": [{"line": "O 1s of atom 110", "is": "a hydroxyl's O", "neighbours_(and_how_many_O_each_metal_has)": "Ga at 1.90 Å (4 O), In at 2.12 Å (6 O); H at 1.004 Å", "from_the_defect_Å": 1.0, "in_the_perfect_film": "Ga at 1.85 Å (4 O), Ga at 1.85 Å (4 O), In at 2.15 Å (6 O)", "moved_from_there_Å": 0.38, "initial-state_shift_in_r²SCAN_eV": 0.64, "of_which_the_change_from_the_perfect_film_eV": 0.58, "shift_with_the_hole_eV": {"r²SCAN": 1.26, "LAK": 1.38, "HSE06": 1.27}}, {"line": "In 3d of atom 17", "is": "a metal with a share of the trapped electrons", "neighbours": "O at 2.10, 2.14, 2.25 and 2.41 Å; nearest metal Ga at 2.60 Å", "from_the_defect_Å": 4.86, "in_the_perfect_film": "O at 2.09, 2.12, 2.13, 2.15 and 2.36 Å; nearest metal Ga at 3.18 Å", "moved_from_there_Å": 0.14, "s_electrons_gained_in_r²SCAN": 0.15, "initial-state_shift_in_r²SCAN_eV": -0.02, "of_which_the_change_from_the_perfect_film_eV": -0.48, "shift_with_the_hole_eV": {"r²SCAN": -0.56, "LAK": -0.57, "HSE06": -0.64}}, {"line": "Ga 2p of atom 43", "is": "a metal with a share of the trapped electrons", "neighbours": "O at 1.89, 1.90 and 1.93 Å; nearest metal In at 2.60 Å", "from_the_defect_Å": 2.55, "in_the_perfect_film": "O at 1.81, 1.84, 1.85 and 1.87 Å; nearest metal Ga at 2.87 Å", "moved_from_there_Å": 1.13, "s_electrons_gained_in_r²SCAN": 0.1, "initial-state_shift_in_r²SCAN_eV": -0.06, "of_which_the_change_from_the_perfect_film_eV": -0.04, "shift_with_the_hole_eV": {"r²SCAN": -0.74, "LAK": -0.8, "HSE06": -0.82}}], "other_atoms_within_4_Å": {"columns": "the atom (and its neighbours), its distance from the defect in Å, its initial-state shift in r²SCAN, and the change in that from the perfect film, in eV", "rows": ["O 166 (InGa2) 1.64 -0.10 -0.17", "Ga 45 (4 O) 2.50 0.03 0.15", "In 15 (6 O) 2.54 0.35 0.08", "O 135 (InGa3) 2.63 0.64 0.01", "O 162 (InGa2) 2.69 -0.10 -0.15", "O 125 (In3Ga) 2.96 0.29 -0.02", "Ga 27 (5 O) 2.96 -0.04 -0.06", "O 88 (Ga3) 2.97 0.76 -0.04", "Ga 48 (4 O) 3.03 0.30 0.06", "Ga 24 (4 O) 3.21 0.30 -0.07", "In 4 (6 O) 3.26 -0.48 0.02", "O 96 (InGa2) 3.28 0.08 -0.11", "O 140 (In2Ga2) 3.30 0.04 0.06", "O 154 (InGaZn) 3.34 -0.55 -0.04", "O 128 (InGa2) 3.36 -0.15 -0.44", "In 20 (6 O) 3.67 -0.18 -0.01", "O 105 (In2Ga2) 3.67 1.01 -0.21", "O 163 (In2Zn) 3.75 -0.69 -0.02", "Ga 28 (4 O) 3.76 -0.12 0.02", "O 131 (InGa2, was InGa2Zn) 3.84 0.01 -0.06"]}, "initial-state_shifts_in_r²SCAN_of_the_cell's_101_O_other_than_a_hydroxyl's": {"mean_change_from_the_perfect_film_of_the_12_within_4_Å_eV": -0.1, "greatest_eV": {"here": 1.01, "at_the_same_sites_in_the_perfect_film": 1.22}, "number_over_+0.8_eV": {"here": 2, "at_the_same_sites_in_the_perfect_film": 3}}, "rough_addition_to_the_shifts_beside_the_defect_if_it_were_alone,_with_no_background_or_free_carriers,_as_a_point_charge_in_the_film's_calculated_static_permittivity_eV": -0.2, "mean_seconds_for_one_hole_on_16_vCPUs,_with_the_last_two_starting_from_r²SCAN's_orbitals": {"the start in PBEsol": 288, "r²SCAN": 429, "LAK": 635, "HSE06": 3472}, "run_times": ["r²SCAN ground state, with core levels and field gradients, in VASP, 2 runs (174 to 175 atoms): 530 to 607 s each on 16 vCPUs (AMD EPYC, Intel Xeon).", "single points with a core hole in r²SCAN, then LAK, then HSE06, in VASP, 3 runs (175 atoms): 4,045 to 5,577 s each on 16 vCPUs (AMD EPYC, Intel Xeon).", "LAK ground state, with core levels and field gradients, in VASP (175 atoms): 634 s on 16 vCPUs (Intel Xeon).", "HSE06 ground state, with core levels and field gradients, in VASP (175 atoms): 3,538 s on 16 vCPUs (Intel Xeon)."]}